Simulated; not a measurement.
{"formula": "Li3CaVN3", "space_group": "R-3", "property": "relaxed structure and formation energy", "method": {"name": "r²SCAN", "program": "dft", "known_error": "On compounds other than oxides and halides in our tests, it missed measured formation enthalpies by 0.06 eV per atom and volumes by 1.6% on average. Its competing phases and elements may have used any of our builds. Put on one zero, their energies agreed within 0.13 meV per atom in nine of ten, but about one magnetic run in fifty ended in another state."}, "notes": ["A learned potential took the relaxation's first steps, and DFT finished it. No distortion of lower symmetry was looked for, except any that an order of spins or orbitals brings, so the crystal may be unstable against one.", "The hull is built from a list of measured and predicted phases of these elements, in the same method. Most of those were relaxed by a learned potential and then loosely by DFT, which in a few left the potential's cell as it was.", "In our tests the cohesive energies of 22 transition metals missed by 0.4 eV per atom on average, and a compound carries its elements' errors in proportion.", "The formation energy is relative to bcc Li, fcc Ca, bcc V and N₂ molecules.", "Our list of phases has no other structure of this formula, so none was compared.", "The gap in r²SCAN is typically 20 to 30% too narrow, by our tests."], "values": {"formation_energy_eV_per_atom": -1.04, "energy_above_hull_meV_per_atom": 21, "cohesive_energy_eV_per_atom": 4.27, "band_gap_eV": 2.64, "gap_is_direct": false, "least_direct_gap_eV": 2.66, "density_g_per_cm3": 2.83, "volume_Å3_per_atom": 11.27, "magnetic_order": "none", "dimensions_of_bonding": 3, "is_polar": false, "nearest_neighbours_Å": {"V–N": 1.78, "Li–N": 1.98, "Ca–N": 2.52}, "neighbours": {"Li": "4 N at 1.98 to 2.24 Å [LiN₄, with angles of 87 to 121°]", "Ca": "6 N (3 at 2.52 and 3 at 2.72 Å) [CaN₆ octahedron, angles 82 to 101°]", "V": "3 N at 1.78 Å, 3 Li at 2.52 Å and 1 V at 2.52 Å", "N": "1 V at 1.78 Å, 4 Li at 1.98 to 2.24 Å and 2 Ca at 2.52 and 2.72 Å"}, "shortest_distances_of_other_pairs_Å": {"Li–Li": 2.36, "Li–Ca": 3.0, "Ca–Ca": 3.35, "Ca–V": 3.52}, "lowest_mixture_of_other_formulas": [{"formula": "Li7VN4", "space_group": "Pa-3", "share_of_atoms": 0.643, "formation_energy_eV_per_atom": -0.921}, {"formula": "Ca3VN3", "space_group": "Cmcm", "share_of_atoms": 0.175, "formation_energy_eV_per_atom": -1.264, "structure_is_from": "the Materials Project"}, {"formula": "Ca2VN3", "space_group": "C2/c", "share_of_atoms": 0.15, "formation_energy_eV_per_atom": -1.414, "structure_is_from": "the Materials Project"}, {"formula": "V2N", "space_group": "P-31m", "share_of_atoms": 0.032, "formation_energy_eV_per_atom": -1.094, "structure_is_from": "the Materials Project"}], "energy_above_that_mixture_meV_per_atom": 21}, "structure": {"cell": {"a": 5.782, "c": 18.689}, "sites": [["Li", "18f", 0.0276, 0.3995, 0.37], ["Ca", "6c", 0, 0, 0.1598], ["V", "6c", 0, 0, 0.4325], ["N", "18f", 0.0061, 0.303, 0.5883]], "relaxed_in": "r²SCAN", "before_relaxation": {"source": "a calculated one from the Open Quantum Materials Database", "space_group": "R-3", "cell": {"a": 5.786, "c": 18.558}, "sites": [["Li", "18f", 0.0263, 0.3969, 0.3696], ["Ca", "6c", 0, 0, 0.1611], ["V", "6c", 0, 0, 0.4327], ["N", "18f", 0.0064, 0.3057, 0.5879]]}}, "notes_on_the_results": {"notes": ["Through its 4 N, Li shares edges with 3 Li, 2 Ca and 1 V, and corners with 6 Li (Li–N–Li 90 to 126°), 4 Ca and 2 V. Through its 6 N, Ca shares edges with 6 Li and 3 Ca, and corners with 12 Li and 6 V. Through its 3 N, V shares edges with 3 Li, and corners with 6 Li and 6 Ca.", "No moments survive from a start with parallel spins.", "The band gap is indirect, from the zone-boundary point k = (0.5, 0, 0.5) to Γ. The least direct gap lies at the zone-boundary point k = (0, 0.5, 1). Here k is in the reciprocal axes of the conventional cell."]}, "run_times": {"relaxation_and_ground_state": ["The learned potential PET-OMat, first guess at the structure, which DFT may not use (16 atoms): 9 s on 4 vCPUs (Intel Xeon).", "r²SCAN single point, 2 runs (16 atoms): 25 s (4×4×4 k-mesh, spin-polarised) and 33 s (245 k-points) on 4 vCPUs (Intel Xeon).", "r²SCAN relaxation (16 atoms, 4×4×4 k-mesh, 6 steps): 7 s on 16 vCPUs (Intel Xeon).", "r²SCAN single point with band energies (16 atoms, 4×4×4 k-mesh, bands at 69 k-points): 12 s on 16 vCPUs (Intel Xeon).", "r²SCAN single point with band energies (16 atoms, 4×4×4 k-mesh, bands at 63 k-points): 20 s on 4 vCPUs (Intel Xeon).", "Together these used 11 vCPU-minutes."]}}